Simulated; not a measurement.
{"formula": "Sr3AlSb3", "space_group": "Cmce", "property": "point defect", "of": {"defect": "Sb vacancy", "site": ["Sb", "16g", 0.1605, 0.2115, 0.6223]}, "method": {"name": "r²SCAN+rVV10 supercell at one k-point, searched from several starting structures in PBEsol, corrected for its size, and set against HSE06's band edges", "program": "VASP 6.6.1, with our DFT code for the band edges and the permittivity, and pydefect 0.10.1 for the correction", "known_error": "Seven anion vacancies' levels were 0.6 eV from measured ones on average; formation energies were 0.5 eV off for Schottky and Frenkel pairs, nearly all in halides, and a like calculation of neutral oxygen vacancies was 0.8 eV off."}, "notes": ["The remaining notes are on the crystal's structure and ground state.", "Without spin–orbit coupling, a narrow gap in r²SCAN+rVV10 of a compound of Sb, Te, Hg or Tl can be too wide as well as too narrow.", "With spin–orbit coupling a gap in r²SCAN+rVV10 is usually too narrow, so it needn't be nearer the real one than the gap without."], "caution": "Some of these results are doubtful; see the notes after them.", "structure": {"cell": {"a": 20.421, "b": 6.906, "c": 13.524}, "sites": [["Sr", "8f", 0, 0.1888, 0.1466], ["Sr", "16g", 0.1758, 0.1968, 0.8703], ["Al", "8d", 0.4138, 0, 0], ["Sb", "8f", 0, 0.2125, 0.3929], ["Sb", "16g", 0.1605, 0.2115, 0.6223]], "relaxed_in": "r²SCAN+rVV10", "starting_structure": "a calculated one from the Materials Project"}, "values": {"host_band_gap_eV": 1.02, "stable_charges": [2, 1, 0], "further_charges_may_be_stable": true, "transition_levels": [{"charges": "+2/+1", "above_valence_band_eV": 0.14, "below_conduction_band_eV": 0.88}, {"charges": "+1/0", "above_valence_band_eV": null, "below_conduction_band_eV": null}], "formation_energy_with_fermi_level_at_valence_band_top_eV": {"+2": 1.05, "+1": 1.2, "0": null}, "formation_energy_with_fermi_level_in_mid_gap_eV": 1.71, "growth_for_these_energies": {"favours_the_defect": "most", "chemical_potentials_from_elements_at_0_K_eV": {"Sb": -1.0}, "in_equilibrium_with": ["elemental Al", "solid Sr₁₁AlSb₉ (structure by analogy)"]}, "opposite_growth": {"chemical_potentials_from_elements_at_0_K_eV": {"Sb": -0.15}, "in_equilibrium_with": ["solid Sr₂Sb₃ from the Materials Project", "solid Sr₅Al₂Sb₆ from the Materials Project"], "adds_to_formation_energy_eV": 0.84}, "unpaired_electrons": {"+2": 1, "+1": 0}}, "ground_state": {"method": "r²SCAN+rVV10", "program": "our DFT code", "energy_above_hull_meV_per_atom": 0, "magnetic_order": "none"}, "notes_on_the_results": {"notes": ["Charges from +3 to +1 were calculated, in a supercell of 56 atoms whose images lie 10.8 Å apart. There, at one k-point, VASP relaxed six defect structures with PBEsol, and then, with r²SCAN+rVV10, the best at each charge that the defect held. A relaxation stops, often at its first step in the second functional, once it is predicted to gain under 4 meV more in the first or 8 meV in the second, and that gain is counted. One that runs out of steps may have up to 50 meV left. The size correction (after Kumagai and Oba) uses a static permittivity of 15.0 to 16.7 by axis. Of two sites it is on the one that is lowest at a charge of +3, by 0.42 eV in PBEsol. Its other charges were started only there, and on another site its levels may differ.", "Aligned by the mean electrostatic potential, HSE06's valence-band top lies 0.18 eV below r²SCAN+rVV10's, and its conduction-band bottom 0.07 eV above r²SCAN+rVV10's, whose gap is 0.77 eV with the supercell's settings. These values leave out spin–orbit coupling, which narrows the ground state's gap by 0.18 eV. Unless it is said below, a deep level stays put while those edges move, so its depth changes by that edge's shift.", "The level (+1/0) isn't settled: at a charge of 0, its electron might trap itself in so polar a crystal, and no distortion that would trap it was calculated. It isn't known whether the defect can turn negative.", "At a charge of +2, with one unpaired electron and 66% of the atoms' spin on one Al and three Sb, its nearest Al (at first 2.68 Å away) moves by under 0.05 Å on average. At a charge of +1, its nearest Al (at first 2.68 Å away) moves about 0.35 Å inwards.", "So near the valence-band top, and at so high a charge, (+2/+1) may not lie in the gap at all, given the error of the correction for the cell's size.", "These further numbers aren't settled. With a calculated band mass of 0.46 free-electron masses, a hydrogen-like model would bind the electron at a charge of 0 by roughly 0.025 eV.", "These numbers aren't settled, and are only for information. With the Fermi level at the valence-band top, the formation energy came out at 1.25 eV at a charge of +3 and 2.19 eV or less at 0. A bound isn't a run's energy, but that of the next charge with a weakly bound carrier added.", "The level (+2/+1) lies inside r²SCAN's own valence band, and would leave the gap if it moved with that edge to HSE06's.", "The remaining notes are on the crystal's structure and ground state.", "The ground state's band edges weren't searched for again with spin–orbit coupling, so its gap with that may be too wide."]}, "run_times": {"this_property": ["Our DFT code, r²SCAN single point (28 atoms, 12 k-points): 20 s on 4 vCPUs (Intel Xeon).", "Our DFT code, r²SCAN single point (28 atoms, 48 k-points): 72 s on 16 vCPUs (Intel Xeon).", "Our DFT code, r²SCAN single point with band energies, 3 runs (28 atoms): from 20 s (45 k-points, bands at 4 k-points) to 64 s (45 k-points, bands at 49 k-points) on 16 vCPUs (Intel Xeon), summing to 1.9 min.", "Our DFT code, HSE06 single point (28 atoms, 6 k-points): 78 s on 32 vCPUs (Intel Xeon).", "Our DFT code, r²SCAN DFPT Γ-point phonons, permittivity and Born charges with their ground state (28 atoms, 45 k-points, 128-point k-mesh for the field's response in a reduced basis): 33 min on 32 vCPUs (Intel Xeon).", "pydefect, finite-size charge corrections, 9 runs: 2 to 3 s each on 4 vCPUs (Intel Xeon), summing to 23 s.", "Its runs, timed or not, include those on the perfect crystal, and any on an element, but not those behind its hull of competing phases."]}}